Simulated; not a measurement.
{"formula": "CrF3", "space_group": "R-3c", "property": "core-level binding energy in X-ray photoemission", "of": {"line": "F 1s"}, "method": {"name": "HSE06 without the valence electrons' spin–orbit coupling, with a core electron taken out of one atom in a supercell of 64 atoms, and the valence electrons relaxed (ΔSCF)", "program": "dft", "known_error": "In our tests without moments, this calculation in HSE06 missed 25 measured lines of B to Ti by 0.45 eV on average, mostly on the low side."}, "notes": ["The spins were started in the crystal's antiferromagnetic order, but without its U.", "Counted from the valence band's top, an energy tells as much of that top as of the atom's charge, and a spectrum that is counted from the Fermi level would lie higher.", "The energies are the calculation's own, with no measured line to set their scale. In the supercell, the DFT code's search for a lower state of the electrons was off. Satellites, vibrations and surfaces are left out.", "The remaining notes are on the crystal's structure and ground state.", "In our tests on five chlorides and bromides, the gap in r²SCAN with a U was up to 1.5 eV too narrow. We have tested no fluoride, whose gap may be several eV too narrow.", "r²SCAN+U can choose the wrong magnetic order, or give one to a crystal that really has none."], "caution": "The crystal's structure or ground state is in some doubt; see the notes after the results.", "structure": {"cell": {"a": 4.916, "c": 13.296}, "sites": [["Cr", "6b", 0, 0, 0], ["F", "18e", 0.3685, 0, 0.25]], "relaxed_in": "r²SCAN+U (U = 1 eV on Cr)", "starting_structure": "a measured one from the Crystallography Open Database"}, "values": {"binding_energy_from_the_valence_band_top_eV": 680.94, "counted_from": "the valence band's top"}, "ground_state": {"method": "r²SCAN+U", "program": "dft", "energy_above_hull_meV_per_atom": 0, "magnetic_order": "antiferromagnetic"}, "notes_on_the_results": {"notes": ["The same calculation in plain r²SCAN gives 683.36 eV. Part of that difference is the core's own, and alike in all of the element's crystals.", "The hole leaves the supercell charged. The DFT code adds 0.77 eV for its periodic images, with the electrons' permittivity of 2.9 to 3.1 that it gives in PBEsol+U.", "The remaining notes are on the crystal's structure and ground state.", "In rougher runs, whose k-points may differ, another magnetic order lies only 2.6 meV per Cr above the one that is given, and has a gap in r²SCAN+U that is about 0.5 eV narrower."]}, "run_times": {"this_property": ["HSE06 single point (8 atoms, 72 k-points, spin-polarised): 14 s on 16 vCPUs (AMD EPYC).", "PBEsol+U DFPT permittivity and Born charges with their ground state (8 atoms, 100 k-points, further k-points of its own for the field's response, spin-polarised): 11 s on 16 vCPUs (AMD EPYC).", "pydefect, image-charge correction: 2 s on 4 vCPUs (AMD EPYC).", "HSE06 ΔSCF core-level binding energy from a ground state and a core-hole run (64 atoms, 9 k-points, spin-polarised): 24 min on 32 vCPUs (AMD EPYC).", "r²SCAN+U single point (8 atoms, 72 k-points, spin-polarised): 6 s on 4 vCPUs (AMD EPYC).", "r²SCAN single point (8 atoms, 72 k-points, spin-polarised): 6 s on 4 vCPUs (AMD EPYC).", "r²SCAN ΔSCF core-level binding energy from a ground state and a core-hole run (64 atoms, 9 k-points, spin-polarised): 2.6 min on 16 vCPUs (Intel Xeon).", "Together these used 14 vCPU-hours."]}}